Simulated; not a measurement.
{"formula": "Zr2CoPTe", "space_group": "P6_3/mmc", "property": "plasma frequency and Fermi velocity", "method": {"name": "r²SCAN", "program": "The DFT code and BoltzTraP2 26.3.1", "known_error": "In our tests on 28 metals, its plasma frequencies missed the measured ones by 13% in the median and were mostly too high, most of all in the magnets Fe and FeSn, at 1.7 and 2.6 times the measured."}, "notes": ["BoltzTraP2 interpolated the bands from 244 irreducible k-points. The sums over the Fermi surface are at 300 K, without spin–orbit coupling. The plasma frequency is Drude's, unscreened. All electrons are taken to have one mean free path λ, which isn't calculated. Correlations that make electrons heavier are left out.", "These are the figures of the magnetic order that is given, and can change much with that order.", "The remaining notes are on the crystal's structure and ground state.", "r²SCAN can give a metal moments that are too large, or that the real one lacks, and can choose the wrong order."], "structure": {"cell": {"a": 3.794, "c": 15.02}, "sites": [["Zr", "4f", "1/3", "2/3", 0.639], ["Co", "2b", 0, 0, 0.25], ["P", "2c", "1/3", "2/3", 0.25], ["Te", "2a", 0, 0, 0]], "relaxed_in": "r²SCAN", "starting_structure": "a calculated one, made by putting other elements into a structure from the Materials Project or the Crystallography Open Database and relaxing it with the learned potential PET-OMat"}, "values": {"plasma_frequency_eV": 2.34, "rms_fermi_velocity_1e5_m_per_s": 3.44, "resistivity_times_mean_free_path_1e-16_ohm_m2": 31.4, "lowest_plasma_frequency_eV": 0.65, "highest_plasma_frequency_eV": 2.83, "resistivity_times_mean_free_path_along_best_axis_1e-16_ohm_m2": 21.5, "resistivity_times_mean_free_path_along_worst_axis_1e-16_ohm_m2": 388}, "ground_state": {"method": "r²SCAN", "program": "dft", "energy_above_hull_meV_per_atom": 43, "magnetic_order": "antiferromagnetic"}, "notes_on_the_results": {"notes": ["The plasma frequency is 2.83 eV in the ab plane and 0.65 along c, with a root mean square of 2.34. On their own k-mesh, these sums have 0.33 states per eV and atom at the Fermi level.", "The resistivity times λ is 21.5 × 10⁻¹⁶ Ω m² in the ab plane and 388 along c, with a harmonic mean of 31.4."]}, "run_times": {"this_property": ["r²SCAN single point with band energies, 5 runs (10 atoms, 676 k-points, spin-polarised): from 22 s (bands at 38 k-points) to 58 s (bands at 320 k-points) on 16 vCPUs, summing to 3.6 min.", "BoltzTraP2, band interpolation and Boltzmann transport, 3 runs (10 atoms, 8 bands): from 3 s (99 irreducible k-points) to 4 s (244 irreducible k-points) on 4 vCPUs (AMD EPYC), summing to 11 s.", "Together these used 58 vCPU-minutes."]}}